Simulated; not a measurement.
{"formula": "La2RhIr3Si4", "space_group": "P-4m2", "property": "Bader charges", "method": {"name": "r²SCAN, with Bader's analysis of the density", "program": "our DFT code", "known_error": "In our tests on over 100 crystals, our DFT code's and VASP's mean charges of an element differed by 0.01 e in the median, and by about 0.3 e at most, in perchlorates, where our DFT code's match a calculation with all the electrons."}, "notes": ["Sites are numbered by element in the order of the structure's list, and are given only where an element's atoms differ by 0.05 e or more.", "A Bader charge is not an oxidation state: in a salt it's usually smaller, and in an alloy it also counts how the atoms share the space.", "Our own script averages the atoms' charges, and gives any maximum of the density on a bond between two like atoms of a non-metal or metalloid to those atoms.", "Electrons between the atoms, as in an electride, count as an atom's unless the density has a maximum there.", "The values leave out spin–orbit coupling."], "values": {"mean_charges_e": {"La": 1.61, "Rh": -0.79, "Ir": -1.79, "Si": 0.74}, "charges_of_unlike_sites_e": {"Ir1": -1.44, "Ir2": -1.97, "Si1": 0.83, "Si2": 0.83, "Si3": 0.65}, "mean_basin_volumes_Å3": {"La": 19.4, "Rh": 18.8, "Ir": 23.4, "Si": 12.1}}, "structure": {"cell": {"a": 4.209, "c": 9.936}, "sites": [["La", "2g", 0, 0.5, 0.2562], ["Rh", "1a", 0, 0, 0], ["Ir", "1b", 0.5, 0.5, 0], ["Ir", "2g", 0, 0.5, 0.6264], ["Si", "1c", 0.5, 0.5, 0.5], ["Si", "1d", 0, 0, 0.5], ["Si", "2g", 0, 0.5, 0.8734]], "relaxed_in": "r²SCAN", "starting_structure": "a calculated one from the Alexandria database"}, "ground_state": {"method": "r²SCAN", "program": "our DFT code", "energy_above_hull_meV_per_atom": 21, "magnetic_order": "none"}, "notes_on_the_results": {"notes": ["The remaining notes are on the crystal's structure and ground state.", "Another structure of this formula, one built by analogy with a form of Nd₂Ru₃RhSi₄, in space group P-4m2 too but with its atoms arranged differently, lies 21 meV per atom below the crystal."]}, "run_times": {"this_property": ["Our DFT code, r²SCAN single point with Bader charges (10 atoms, 486 k-points): 58 s on 4 vCPUs (AMD EPYC)."]}}